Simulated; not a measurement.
{"formula": "La2Ni4GaSb3", "space_group": "P-4m2", "property": "plasma frequency and Fermi velocity", "method": {"name": "r²SCAN", "program": "The DFT code and BoltzTraP2 26.3.1", "known_error": "In our tests on 28 metals, its plasma frequencies missed the measured ones by 13% in the median and were mostly too high, most of all in the magnets Fe and FeSn, at 1.7 and 2.6 times the measured."}, "notes": ["BoltzTraP2 interpolated the bands from 276 irreducible k-points. The sums over the Fermi surface are at 300 K, without spin–orbit coupling. The plasma frequency is Drude's, unscreened. All electrons are taken to have one mean free path λ, which isn't calculated. Correlations that make electrons heavier are left out."], "values": {"plasma_frequency_eV": 3.99, "rms_fermi_velocity_1e5_m_per_s": 5.03, "resistivity_times_mean_free_path_1e-16_ohm_m2": 16.4, "lowest_plasma_frequency_eV": 3.21, "highest_plasma_frequency_eV": 4.33, "resistivity_times_mean_free_path_along_best_axis_1e-16_ohm_m2": 13.7, "resistivity_times_mean_free_path_along_worst_axis_1e-16_ohm_m2": 26.9}, "structure": {"cell": {"a": 4.368, "c": 10.149}, "sites": [["La", "2g", 0, 0.5, 0.2477], ["Ni", "1a", 0, 0, 0], ["Ni", "1b", 0.5, 0.5, 0], ["Ni", "2g", 0, 0.5, 0.6204], ["Ga", "1c", 0.5, 0.5, 0.5], ["Sb", "1d", 0, 0, 0.5], ["Sb", "2g", 0, 0.5, 0.8705]], "relaxed_in": "r²SCAN", "starting_structure": "a calculated one from the Alexandria database"}, "ground_state": {"method": "r²SCAN", "program": "dft", "energy_above_hull_meV_per_atom": 26, "magnetic_order": "none"}, "notes_on_the_results": {"notes": ["The plasma frequency is 4.33 eV in the ab plane and 3.21 along c, with a root mean square of 3.99. On their own k-mesh, these sums have 0.47 states per eV and atom at the Fermi level.", "The resistivity times λ is 13.7 × 10⁻¹⁶ Ω m² in the ab plane and 26.9 along c, with a harmonic mean of 16.4."]}, "run_times": {"this_property": ["r²SCAN single point with band energies (10 atoms, 256 k-points, bands at 50 k-points): 33 s on 4 vCPUs (AMD EPYC).", "r²SCAN single point with band energies, 4 runs (10 atoms, 256 k-points): from 15 s (bands at 126 k-points) to 36 s (bands at 320 k-points) on 16 vCPUs (AMD EPYC), summing to 1.8 min.", "BoltzTraP2, band interpolation and Boltzmann transport, 3 runs (10 atoms, 6 bands): from 3 s (50 irreducible k-points) to 3 s (276 irreducible k-points) on 4 vCPUs (AMD EPYC), summing to 9 s.", "Together these used 31 vCPU-minutes."]}}